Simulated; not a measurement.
{"formula": "YO(OH)", "space_group": "P2_1/m", "property": "Seebeck coefficient against doping and temperature", "of": {"carriers": "holes"}, "method": {"name": "Boltzmann equation at a constant relaxation time, on HSE06's bands with spin–orbit coupling, as our own script fitted them to its levels and r²SCAN's", "program": "The DFT code and BoltzTraP2 26.3.1", "known_error": "In our only tests with gaps over 1 eV in r²SCAN, on three oxides and TiCoSb, whose gaps reach 2.2 eV, it fell short of all 14 measured coefficients, typically by a third."}, "notes": ["BoltzTraP2 interpolated the bands from 262 k-points that symmetry leaves distinct, and misses further points near the edges by about 1 meV.", "Each mass is that of one parabolic band with as many holes and the same conductivity or Seebeck coefficient.", "While one sign of carrier conducts, the coefficient depends on how the relaxation time changes with energy, and not on its length. The second set of values has scattering in proportion to the density of states, which in doped crystals missed measurements by more, nearly always falling short, and sometimes had the wrong sign.", "Doping only moves the Fermi level in the static crystal's bands, which is crude at 10²¹ per cm³. Phonon drag and polarons are left out, and whether the crystal can be so doped or so heated isn't calculated.", "The remaining notes are on the crystal's structure and ground state.", "The gap in r²SCAN is typically 20 to 30% too narrow, by our tests."], "caution": "Some of these results are doubtful; see the notes after them.", "values": {"net_doping_per_cm3": [1e+18, 1e+19, 1e+20, 1e+21], "seebeck_coefficient_microvolt_per_K": {"300 K": [602, 405, 214, 57], "600 K": [685, 487, 291, 116], "900 K": [745, 546, 350, 172]}, "seebeck_coefficient_with_scattering_by_density_of_states_microvolt_per_K": {"300 K": [548, 352, 170, 37], "600 K": [639, 441, 247, 69], "900 K": [685, 487, 290, 101]}, "seebeck_coefficient_by_axis_microvolt_per_K": {"best conducting": {"300 K": [604, 406, 216, 60], "600 K": [691, 493, 297, 126], "900 K": [756, 557, 361, 184]}, "second": {"300 K": [603, 406, 214, 53], "600 K": [678, 480, 283, 98], "900 K": [723, 525, 328, 140]}, "third": {"300 K": [554, 356, 162, 26], "600 K": [641, 444, 251, 136], "900 K": [783, 586, 397, 280]}}, "conductivity_over_relaxation_time_1e18_per_ohm_m_s": {"300 K": [0.018, 0.18, 1.8, 15], "600 K": [0.016, 0.16, 1.6, 14], "900 K": [0.014, 0.14, 1.4, 12]}, "conductivity_over_relaxation_time_by_axis_1e18_per_ohm_m_s": {"best conducting": {"300 K": [0.032, 0.32, 3.1, 28], "600 K": [0.029, 0.29, 2.9, 26], "900 K": [0.027, 0.27, 2.6, 25]}, "second": {"300 K": [0.021, 0.21, 2.0, 17], "600 K": [0.018, 0.18, 1.8, 15], "900 K": [0.015, 0.15, 1.5, 12]}, "third": {"300 K": [0.0016, 0.016, 0.14, 0.51], "600 K": [0.00098, 0.0097, 0.09, 0.55], "900 K": [0.00081, 0.0081, 0.079, 0.71]}}, "fermi_level_below_the_valence_band_top_eV": {"300 K": [-0.12, -0.06, 0.01, 0.15], "600 K": [-0.29, -0.17, -0.05, 0.13], "900 K": [-0.49, -0.31, -0.13, 0.09]}, "conductivity_mass_in_electron_masses": {"300 K": [1.6, 1.6, 1.6, 1.9], "600 K": [1.7, 1.7, 1.8, 2.0], "900 K": [2.0, 2.0, 2.0, 2.3]}, "seebeck_mass_in_electron_masses": {"300 K": [2.3, 2.3, 2.3, 1.9], "600 K": [2.2, 2.2, 2.2, 2.2], "900 K": [2.3, 2.3, 2.3, 2.5]}, "highest_power_factor_over_relaxation_time_1e10_W_per_m_K2_s": {"300 K": 9.0, "600 K": 20, "900 K": 37}, "doping_at_that_power_factor_per_cm3": {"300 K": 2e+20, "600 K": 5e+20, "900 K": 1e+21}, "seebeck_coefficient_at_that_power_factor_microvolt_per_K": {"300 K": 152, "600 K": 156, "900 K": 172}, "gap_of_these_bands_eV": 5.78}, "structure": {"cell": {"a": 4.302, "b": 3.639, "c": 5.965, "beta": 108.96}, "sites": [["Y", "2e", 0.1681, 0.25, 0.3111], ["O", "2e", 0.734, 0.25, 0.4493], ["O", "2e", 0.7497, 0.25, 0.9381], ["H", "2e", 0.5198, 0.25, 0.9219]], "relaxed_in": "r²SCAN", "starting_structure": "a calculated one from the Materials Project"}, "ground_state": {"method": "r²SCAN", "program": "dft", "energy_above_hull_meV_per_atom": 0, "magnetic_order": "none"}, "notes_on_the_results": {"notes": ["The bands are r²SCAN's, corrected by a fit to HSE06's own levels at 72 k-points. Near the edges the fit misses a point that is left out of it by about 1 meV, on average.", "The bands have a gap of 5.78 eV, against a gap of 4.78 eV in r²SCAN with spin–orbit coupling.", "Within 0.3 eV of their top, the valence bands have maxima at the zone-boundary point k = (0, 0, 0.5) (one valley). Here k is in the reciprocal axes of the conventional cell. Valleys with a barrier of under 15 meV between them count as one.", "The values without an axis are for grains of all orientations side by side. In so low a symmetry the axes are the conductivity's principal ones, which are found anew at each doping and temperature. It can conduct under 5% as well along the third as it does at best, so the coefficient there is of little use.", "The highest power factor is sought among the dopings of 10¹⁷ to 10²¹ per cm³ that give the coefficient the carriers' own sign, and leave the Fermi level within 0.5 eV of the gap. At 900 K it is still rising at one of those limits.", "The remaining notes are on the crystal's structure and ground state.", "Learned potentials relaxed some other structures of this formula and put them higher, and DFT didn't calculate them, so one may still be lower."]}, "run_times": {"this_property": ["r²SCAN+SOC single point with band energies, 4 runs (8 atoms, 96 k-points): from 6 s (bands at 22 k-points) to 12 s (bands at 135 k-points) on 16 vCPUs, summing to 33 s.", "r²SCAN+SOC single point with band energies (8 atoms, 96 k-points, bands at 10 k-points): 8 s on 4 vCPUs (AMD EPYC).", "Gaussian-process model of a hybrid's correction to the bands, 3 runs: 1 to 2 s each on 4 vCPUs (Intel Xeon), summing to 4 s.", "HSE06+SOC single point with band energies, 2 runs (8 atoms, 75 k-points, light settings): 25 s (bands at 20 k-points) and 33 s (bands at 28 k-points) on 16 vCPUs (AMD EPYC).", "BoltzTraP2, band interpolation and Boltzmann transport (8 atoms, 6 bands, 262 irreducible k-points): 10 s on 4 vCPUs (Intel Xeon).", "BoltzTraP2, band interpolation and search for valleys (8 atoms, 6 bands, 262 irreducible k-points): 4 s on 4 vCPUs (Intel Xeon).", "Together these used 26 vCPU-minutes."]}}